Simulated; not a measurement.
{"formula": "HoCrTeO6", "space_group": "P-31c", "property": "electric field gradients and quadrupole couplings", "method": {"name": "r²SCAN+U (U = 1 eV on Cr)", "program": "our DFT code", "known_error": "In our tests on 74 crystals, none a known magnet or with a U, 83 quadrupole couplings lay typically 10% from the measured ones, but small ones can be far off, and in four salts with nearly degenerate d orbitals Fe's Mössbauer splittings were mostly 1.6 to 3 times too large."}, "notes": ["The gradients are for atoms at rest. Vzz is the tensor's principal value of largest size. A coupling is the size of eQVzz/h, for the isotope's tabulated quadrupole moment Q (Stone, IAEA, INDC(NDS)-0833, 2021).", "Spin–orbit coupling is left out, which can move the gradients at and beside Te. In our tests it moved some heavy elements' by next to nothing, and Bi's in Bi₂Se₃ by over half.", "The gradients are those of the magnetic state, whose order, uneven filling of the orbitals or slight distortion can give a site a gradient or an asymmetry that the structure's symmetry forbids. Where it makes a site's atoms differ, the largest is given. An NQR line leaves out the hyperfine field of that order, which would split it.", "Any hyperfine field from the 4f moments of Ho is left out.", "The remaining notes are on the crystal's structure and ground state.", "Ho is calculated as trivalent, with its 4f electrons held in the core, so their moment and levels are left out. Its PAW file is pslibrary's, regenerated with an added f projector that was set by agreement with VASP.", "In our tests on oxides, the gap in r²SCAN with a U missed measured ones by 0.5 eV on average, and was about as often too wide as too narrow.", "The ground state's values with spin–orbit coupling are our DFT code's without it, plus the changes that VASP finds in r²SCAN+U, since our DFT code can't add it with our PAW files that hold 4f electrons in the core.", "r²SCAN+U can choose the wrong magnetic order, or give one to a crystal that really has none."], "caution": "The crystal's structure or ground state is in some doubt; see the notes after the results.", "structure": {"cell": {"a": 5.113, "c": 9.656}, "sites": [["Ho", "2b", 0, 0, 0], ["Cr", "2c", "1/3", "2/3", 0.25], ["Te", "2d", "2/3", "1/3", 0.25], ["O", "12i", 0.009, 0.3642, 0.6395]], "relaxed_in": "r²SCAN+U (U = 1 eV on Cr)", "starting_structure": "a calculated one from the Materials Project"}, "values": {"sites": {"Ho": {"Vzz_1e21_V_per_m2": null}, "Cr": {"Vzz_1e21_V_per_m2": 0.87, "asymmetry": 0.02, "isotope": "53Cr", "quadrupole_coupling_size_MHz": 3.17, "highest_NQR_line_MHz": 1.58}, "Te": {"Vzz_1e21_V_per_m2": 3.06, "asymmetry": 0.04}, "O": {"Vzz_1e21_V_per_m2": 9.74, "asymmetry": 0.73, "Vzz_axis": "towards a neighbouring Te", "isotope": "17O", "quadrupole_coupling_size_MHz": 6.03, "highest_NQR_line_MHz": 1.67}}}, "ground_state": {"method": "r²SCAN+U", "program": "our DFT code", "energy_above_hull_meV_per_atom": 0, "magnetic_order_without_4f_moments": "antiferromagnetic"}, "notes_on_the_results": {"notes": ["In 10²¹ V/m², Vzz comes out as −6.64 (asymmetry 0.00) at Ho. That isn't given as a value, since the 4f electrons are frozen as a round shell, which leaves out their own gradient.", "By Löwdin's projections, O's p orbital along the axis of Vzz holds 1.52 electrons, and the two across it 1.77 each on average. These counts move charge from anions to cations, so they compare only between sites with like neighbours, and to about 0.03 electron. In our tests such counts followed large changes of a gradient, but not always those of about 10%.", "The remaining notes are on the crystal's structure and ground state.", "Learned potentials relaxed some other structures of this formula and put them higher, and DFT didn't calculate them, so one may still be lower."]}, "run_times": {"this_property": ["Our DFT code, r²SCAN+U single point with electric field gradients (36 atoms, 128 k-points, spin-polarised): 79 s on 16 vCPUs (AMD EPYC).", "Our DFT code, r²SCAN+U single point (36 atoms, 128 k-points, spin-polarised): 84 s on 16 vCPUs (AMD EPYC).", "Together these used 43 vCPU-minutes."]}}